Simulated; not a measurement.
{"formula": "Ti2Pt2In", "space_group": "P4_2/mnm", "property": "optical response and colour of a metal", "method": {"name": "r²SCAN", "program": "dft", "known_error": "In our tests on 21 metals, its reflectance near 633 nm missed the measured one by 4 percentage points in the median, but by 19 to 28 in copper, TiN and AuAl₂, and in an earlier test by 38 in VN."}, "notes": ["The spectrum is that of independent particles, without local fields or spin–orbit coupling. The free electrons' damping isn't calculated, but taken as 0.1 eV. The transitions between bands are smeared by 0.1 eV, and their lifetimes, which would smooth peaks and dips, are left out.", "A reflectance is a flat surface's at normal incidence, and the colour is that of its mirror reflection in daylight. They and ε are means over polarisations. The film is free-standing and has that mean ε, and the sunlight is AM1.5G. The sphere is far smaller than the wavelength, and a value for a range is a mean over photon energy.", "The lowest plasmon is taken as the first energy at which ε₁ rises through zero with an ε₂ under 2, or under 5 if that zero is sharp. The strongest peak of energy loss can lie far higher. Over 8 eV ε₁ often grazes zero, so the plasmon can be many eV wide, and another zero could have counted. Its energy hasn't been tested against measurement."], "values": {"unscreened_plasma_energy_of_free_electrons_eV": 3.08, "least_unscreened_plasma_energy_over_polarisations_eV": 2.3, "polarisation_of_plasmon_and_onset": "along c", "lowest_plasmon_eV": 11.97, "interband_onset_eV": null, "reflectance_percent": {"450 nm": 55, "550 nm": 57, "633 nm": 61, "650 nm": 61}, "permittivity_at_633_nm": {"ε1": -3.1, "ε2": 27}, "interband_ε2": {"0.5 eV": 50, "0.75 eV": 54, "1 eV": 42, "1.25 eV": 39, "1.5 eV": 36, "2 eV": 26, "3 eV": 15, "5 eV": 10}, "plasmonic_quality_−ε1/ε2_at_633_nm": 0.11, "colour_CIELAB": {"L*": 80, "a*": 2, "b*": 2, "C*": 3}, "sunlight_absorbed_by_an_opaque_piece_percent": 40, "daylight_through_a_10_nm_film_percent": 19, "width_of_hyperbolic_range_eV": 0.0, "absorption_of_a_small_sphere_in_water_um2_per_um3": {"400 to 700 nm": 13, "700 to 1350 nm": 3.7}, "mean_interband_ε2_from_800_to_2500_nm": 44}, "structure": {"cell": {"a": 7.279, "c": 6.455}, "sites": [["Ti", "4f", 0.147, 0.147, 0], ["Ti", "4g", 0.3168, 0.6832, 0], ["Pt", "8j", 0.3674, 0.3674, 0.2187], ["In", "4d", 0, 0.5, 0.25]], "relaxed_in": "r²SCAN", "starting_structure": "a guess, made by putting other elements into another crystal's structure, and relaxing or resizing it with learned potentials"}, "ground_state": {"method": "r²SCAN", "program": "dft", "energy_above_hull_meV_per_atom": 0, "magnetic_order": "none"}, "notes_on_the_results": {"notes": ["The free electrons' plasma energy is 3.08 eV (2.3 across c and 4.2 along c). The plasmon is given for light polarised along c, where the crystal conducts best. That polarisation's ε₁ first rises through zero at 1.18 eV, but with an ε₂ of 32 that is too damped to count as a plasmon. The lowest zero that is sharp, or has little loss, is the plasmon at 11.97 eV.", "For light polarised along c, the ε₂ of the transitions between bands is already over 1 at 0.3 eV, the lowest energy that is looked at, so no onset is given. A clear window, in which it stays under 1 just above the plasmon, is looked for only where the plasmon lies under 5 eV.", "At 633 nm, depending on the polarisation, it reflects 62% across c and 59% along c, a contrast of 3 points.", "The absorption of a small sphere of it in water has no strong, clear peak between 0.5 and 5 eV, but rises to 52 μm² per μm³ by 5 eV. The sphere's plasmon needs ε₁ near −3.5 and a small ε₂.", "From 0.32 eV to 1.17 eV, ε₁ is negative for one polarisation and positive for another, and that is the widest of several such stretches. But to count as hyperbolic it has to be larger in size than ε₂ in both, and no such range is 0.05 eV wide. Within that stretch it comes nearest at 0.52 eV, where ε is 33 + 49i across c and −48 + 70i along c."]}, "run_times": {"this_property": ["r²SCAN single point with independent-particle optics (20 atoms, 180 k-points, 45-point k-mesh for the optics, 329 bands, k·p interpolation between the k-points): 5.0 min on 4 vCPUs (Intel Xeon)."]}}